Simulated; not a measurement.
{"formula": "PbInBr2Cl", "space_group": "Cmcm", "property": "refractive index and optical absorption", "method": {"name": "r²SCAN+rVV10 by independent particles, moved to HSE06's gap, without excitons, local fields, phonons or spin–orbit coupling", "program": "dft", "known_error": "In our tests on 54 crystals with direct gaps over 1.2 eV, it missed the refractive index measured below the gap by 3% on average, while Abbe numbers were about a quarter too high, and absorption near the edge was often only half the measured."}, "notes": ["If p, d or f levels of Pb form a band edge, spin–orbit coupling mixes them, which can brighten a weak or forbidden transition, though not one that parity forbids, and can shrink the spread between polarisations.", "The onsets share the error of HSE06's gap. In our tests on 56 compounds of Tl, Pb or Bi, HSE06 without spin–orbit coupling missed the measured gap by 0.5 eV on average, and was usually too wide.", "If this is a halide perovskite, its gap with the coupling is far too narrow: in our tests by 0.5 eV with germanium, and in static cubic cells by 1.1 to 2.1 with tin and 1.5 with lead.", "Coordinates of k are in the reciprocal axes of the conventional cell.", "The remaining notes are on the crystal's structure and ground state.", "Without spin–orbit coupling, the gap in r²SCAN+rVV10 of a halide of Tl or Pb is typically about 10% too narrow.", "With spin–orbit coupling a gap in r²SCAN+rVV10 is usually too narrow, so it needn't be nearer the real one than the gap without."], "caution": "Some of these results are doubtful; see the notes after them.", "values": {"refractive_index_at_long_wavelengths": 2.28, "electronic_permittivity": 5.18, "refractive_index_at_589_nm": 2.43, "refractive_index_at_589_nm_by_polarisation": {"along a": 2.52, "along b": 2.42, "along c": 2.34}, "birefringence_at_long_wavelengths": 0.144, "birefringence_at_589_nm": 0.183, "abbe_number": 10, "onset_of_direct_absorption_at_1_per_μm_eV": 3.04, "onset_above_band_gap_eV": 0.24, "onset_of_direct_absorption_at_10_per_μm_eV": 3.55, "direct_absorption_at_589_nm_per_μm": 0, "efficiency_of_an_ideal_solar_cell_0.5_μm_thick_by_direct_absorption_percent": 5.0}, "structure": {"cell": {"a": 4.394, "b": 13.906, "c": 10.608}, "sites": [["Pb", "4a", 0, 0, 0], ["In", "4c", 0, 0.2621, 0.25], ["Br", "8f", 0, 0.3567, 0.5573], ["Cl", "4c", 0, 0.9203, 0.25]], "relaxed_in": "r²SCAN+rVV10", "starting_structure": "a calculated one from the Alexandria database"}, "ground_state": {"method": "r²SCAN+rVV10", "program": "dft", "energy_above_hull_meV_per_atom": 39, "magnetic_order": "none"}, "notes_on_the_results": {"notes": ["Every transition is moved up by 0.41 eV, which makes the least direct gap 2.80 eV, as in HSE06. That is also its band gap.", "The transition across r²SCAN+rVV10's least direct gap, at the zone-boundary point k = (0, 1, 0), is weak: its Kane energy 2|p|²/m is 0.55 eV, as a mean over polarisations (0.00 along a, 0.00 along b and 1.7 along c). The first transition at that point whose mean Kane energy is 1 eV or more lies 0.32 eV higher.", "Some polarisation reaches 1 per μm at 2.82 eV, and at 3.25 eV all of them do, a spread of 0.43 eV. By axis, it is first reached at 3.25 eV along a, 3.11 eV along b and 2.82 eV along c.", "Up to 10 eV, the mean ε₂, smoothed by 0.1 eV, has a peak of 9.6 at 5.7 eV.", "Sunlight (AM1.5G) offers 3.1 mA/cm² above the band gap of 2.80 eV, of which a film 500 nm thick on a mirror, with no reflection at its front, absorbs 2.2. With only the radiative loss of a perfect absorber with that gap, a film's efficiency would be 5.0%.", "Spin–orbit coupling, which is left out, narrows the least direct gap by 0.48 eV, and may move the onsets by as much. The Abbe number would be lower, with the edge so near to blue light. A solar cell's efficiency could be far from this one."]}, "run_times": {"this_property": ["HSE06 single point with band energies (10 atoms, 48 k-points, bands at 4 k-points): 15 s on 16 vCPUs (AMD EPYC).", "r²SCAN+rVV10 single point with independent-particle optics (10 atoms, 81 k-points, 105 bands, k·p interpolation between the k-points): 39 s on 4 vCPUs (AMD EPYC).", "r²SCAN+rVV10 single point with independent-particle optics (10 atoms, 81 k-points, 1 k-point for the optics, 20 empty bands): 19 s on 4 vCPUs (AMD EPYC).", "Together these used 7.9 vCPU-minutes."]}}